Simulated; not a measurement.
{"formula": "Ba3LaAu4", "space_group": "Pm", "property": "relaxed structure and formation energy", "method": {"name": "r²SCAN", "program": "dft", "known_error": "On alloys and other crystals with few anions or none in our tests, it missed measured formation enthalpies by 0.05 eV per atom and volumes by 1.5% on average. Its competing phases and elements may have used any of our builds. Put on one zero, their energies agreed within 0.13 meV per atom in nine of ten, but about one magnetic run in fifty ended in another state."}, "notes": ["A learned potential took the relaxation's first steps, and DFT finished it. No distortion of lower symmetry was looked for, except any that an order of spins or orbitals brings, so the crystal may be unstable against one.", "The values with spin–orbit coupling rest on a further run, with no atom moved. All the others leave it out.", "The hull is built from a list of measured and predicted phases of these elements, in the same method. Most of those were relaxed by a learned potential and then loosely by DFT, which in a few left the potential's cell as it was.", "In our tests the cohesive energies of 22 transition metals missed by 0.4 eV per atom on average, and a compound carries its elements' errors in proportion.", "The states at the Fermi level are averaged over about 0.1 eV.", "A label such as Ba1 counts that element's sites, in the structure's order.", "The formation energy is relative to bcc Ba, double hcp La and fcc Au."], "structure": {"cell": {"a": 6.246, "b": 5.041, "c": 8.067, "beta": 92.89}, "sites": [["Ba", "1a", 0, 0, 0], ["Ba", "1a", 0.2072, 0, 0.4952], ["Ba", "1b", 0.4958, 0.5, 0.8769], ["La", "1b", 0.7069, 0.5, 0.3702], ["Au", "1a", 0.5248, 0, 0.1702], ["Au", "1a", 0.7099, 0, 0.6215], ["Au", "1b", 0.2021, 0.5, 0.2348], ["Au", "1b", 0.9761, 0.5, 0.7111]], "relaxed_in": "r²SCAN", "before_relaxation": {"source": "a calculated one from the Open Quantum Materials Database", "space_group": "Pm", "cell": {"a": 6.253, "b": 5.043, "c": 7.983, "beta": 92.19}, "sites": [["Ba", "1a", 0, 0, 0], ["Ba", "1a", 0.2089, 0, 0.4971], ["Ba", "1b", 0.4985, 0.5, 0.8735], ["La", "1b", 0.7094, 0.5, 0.3688], ["Au", "1a", 0.5239, 0, 0.1695], ["Au", "1a", 0.7108, 0, 0.6194], ["Au", "1b", 0.2053, 0.5, 0.2337], ["Au", "1b", 0.9811, 0.5, 0.7104]]}}, "values": {"formation_energy_eV_per_atom": -0.786, "energy_above_hull_meV_per_atom": 30, "cohesive_energy_eV_per_atom": 3.75, "band_gap_eV": 0.0, "states_at_fermi_level_per_eV_per_atom": 0.72, "unenhanced_sommerfeld_coefficient_mJ_per_K2_per_mol_of_atoms": 1.7, "density_g_per_cm3": 8.76, "volume_Å3_per_atom": 31.71, "magnetic_order": "none", "formation_energy_with_spin_orbit_eV_per_atom": -0.788, "band_gap_with_spin_orbit_eV": 0.0, "states_at_fermi_level_with_spin_orbit_per_eV_per_atom": 0.72, "dimensions_of_bonding": 3, "is_polar": true, "nearest_neighbours_Å": {"Au–Au": 3.09, "La–Au": 3.15, "Ba–Au": 3.25}, "neighbours": {"Ba1": "7 Au at 3.33 to 3.49 Å and 5 Ba (2 at 4.12, 1 at 4.14 and 2 at 4.15 Å)", "Ba2": "7 Au at 3.25 to 3.42 Å, 4 La (2 at 4.10 and 2 at 4.17 Å) and 4 Ba (1 at 4.14, 2 at 4.30 and 1 at 4.33 Å)", "Ba3": "7 Au at 3.35 to 3.56 Å, 6 Ba (2 at 4.12, 2 at 4.15 and 2 at 4.30 Å) and 1 La at 4.13 Å", "La": "7 Au at 3.15 to 3.33 Å", "Au1 and Au2": "2 La at 3.17 to 3.23 Å, 2 Au at 3.09 to 3.29 Å and 5 Ba at 3.25 to 3.56 Å", "Au3": "5 Ba (2 at 3.28, 2 at 3.36 and 1 at 3.50 Å), 2 La at 3.28 and 3.33 Å and 2 Au at 3.29 Å", "Au4": "2 Au at 3.09 Å, 1 La at 3.15 Å and 6 Ba at 3.35 to 3.45 Å"}, "lowest_mixture_of_other_formulas": [{"formula": "BaAu", "space_group": "Pnma", "share_of_atoms": 0.75, "formation_energy_eV_per_atom": -0.789, "structure_is_from": "the Materials Project"}, {"formula": "LaAu", "space_group": "Cmcm", "share_of_atoms": 0.25, "formation_energy_eV_per_atom": -0.9, "structure_is_from": "the Materials Project"}], "energy_above_that_mixture_meV_per_atom": 30}, "notes_on_the_results": {"notes": ["Another structure of this formula, one from Alexandria in space group P4/mmm, lies 2 meV per atom above the crystal, which counts as a tie, and its volume is about 4% smaller.", "No lower state came from starting with parallel spins."]}, "run_times": {"relaxation_and_ground_state": ["The learned potential PET-MAD, first guess at the structure, which DFT may not use (8 atoms): 9 s on 4 vCPUs (AMD EPYC).", "r²SCAN single point, 2 runs (8 atoms): 19 s (144 k-points, light settings) and 35 s (48 k-points, spin-polarised) on 4 vCPUs (AMD EPYC).", "r²SCAN single point, 3 runs (8 atoms): from 12 s (144 k-points, spin-polarised, light settings) to 19 s (336 k-points) on 16 vCPUs (AMD EPYC), summing to 44 s.", "r²SCAN relaxation (8 atoms, 168 k-points, 5 steps): 16 s on 16 vCPUs (AMD EPYC).", "r²SCAN single point with band energies (8 atoms, 160 k-points, bands at 272 k-points): 26 s on 16 vCPUs (AMD EPYC).", "r²SCAN single point with density of states (8 atoms, 72 k-points, 576-point k-mesh for the density of states): 17 s on 16 vCPUs (AMD EPYC).", "r²SCAN+SOC single point with density of states (8 atoms, 72 k-points, 576-point k-mesh for the density of states): 56 s on 16 vCPUs (AMD EPYC).", "Together these used 47 vCPU-minutes."]}}